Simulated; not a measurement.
{"formula": "MgNiSi2O6", "space_group": "C2/c", "property": "altermagnetism and spin splitting", "method": {"name": "r²SCAN+U (U = 2.4 eV on Ni)", "program": "dft", "known_error": "Its classing of a given order agreed with a second analysis for all 137 antiferromagnets in our tests, so it is as sure as the calculated order and structure."}, "notes": ["The remaining notes are on the crystal's structure and ground state.", "In our tests on oxides of divalent Mn or Ni, the gap in r²SCAN with a U was mostly too narrow, by up to 1.8 eV.", "r²SCAN+U can choose the wrong magnetic order, or give one to a crystal that really has none."], "caution": "The crystal's structure or ground state is in some doubt; see the notes after the results.", "values": {"is_altermagnet": false, "largest_spin_moment_within_a_sphere_μB": 1.72}, "structure": {"cell": {"a": 9.393, "b": 8.787, "c": 4.976, "beta": 102.12}, "sites": [["Mg", "4e", 0, 0.2687, 0.25], ["Ni", "4e", 0, 0.9057, 0.25], ["Si", "8f", 0.2007, 0.4097, 0.7891], ["O", "8f", 0.1227, 0.0919, 0.1412], ["O", "8f", 0.121, 0.2656, 0.6328], ["O", "8f", 0.1463, 0.4408, 1.0835]], "relaxed_in": "r²SCAN+U (U = 2.4 eV on Ni)", "starting_structure": "a calculated one from the Materials Project"}, "ground_state": {"method": "r²SCAN+U", "program": "dft", "energy_above_hull_meV_per_atom": 14, "magnetic_order": "antiferromagnetic"}, "notes_on_the_results": {"notes": ["In the calculated order, spins are parallel out to 4.98 Å, and opposed in all of the Ni–Ni pairs at 5.55 Å and in all at 6.37 Å. The real crystal's pattern can be another.", "It isn't an altermagnet, since a translation takes one spin's atoms to the other's, which makes the two spins' bands the same at every k-point. None of the orders that were searched is one.", "The remaining notes are on the crystal's structure and ground state.", "The crystal's relaxation moved far from the starting structure."]}}